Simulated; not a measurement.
{"formula": "Ti3Fe2Sn3", "space_group": "P-62m", "property": "Mössbauer parameters", "of": {"nucleus": "119Sn"}, "method": {"name": "r²SCAN", "program": "dft", "known_error": "In our tests its isomer shifts missed 27 measured ones by 0.12 mm/s on average, and its splittings were typically a quarter off, and too large for tin(II)."}, "notes": ["The parameters are for atoms at rest. Velocities are for the γ ray of 23.87 keV. The splitting has the sign of eQVzz, for the excited level's tabulated quadrupole moment Q of −132 mb (Stone, IAEA, INDC(NDS)-0833, 2021).", "The hyperfine field rests on the calculated magnetic order, leaves out its orbital and dipolar parts, and isn't given as a value. At Sb in Pd₂MnSb it was 15% too large (Phys. Rev. C 13, OSTI 7362589).", "The isomer shift is against CaSnO₃ or SnO₂, from the density at the nucleus by a straight line that is fitted to the measured shifts of 27 sites. How well it ranks similar crystals hasn't been tested.", "Spin–orbit coupling is left out, which can move the gradients at and beside Sn. In our tests it moved some heavy elements' by next to nothing, and Bi's in Bi₂Se₃ by over half.", "The gradients are those of the magnetic state, whose order, uneven filling of the orbitals or slight distortion can give a site a gradient or an asymmetry that the structure's symmetry forbids.", "The remaining notes are on the crystal's structure and ground state.", "r²SCAN puts the magnetic metals Cr, Fe and Co too low in energy beside many of their compounds, so one that has been made can seem unstable, most of all where that element is among its competing phases.", "r²SCAN can give a metal moments that are too large, or that the real one lacks, and can choose the wrong order."], "structure": {"cell": {"a": 7.111, "c": 3.138}, "sites": [["Ti", "3f", 0.4027, 0, 0], ["Fe", "2d", "1/3", "2/3", 0.5], ["Sn", "3g", 0.7432, 0, 0.5]], "relaxed_in": "r²SCAN", "starting_structure": "a calculated one from the Alexandria database"}, "values": {"sites": {"Sn": {"isomer_shift_mm_per_s": 1.72, "quadrupole_splitting_mm_per_s": 1.05, "Vzz_1e21_V_per_m2": -11.8, "asymmetry": 0.65, "Vzz_axis": "at right angles to c", "contact_hyperfine_field_T": null}}}, "ground_state": {"method": "r²SCAN", "program": "dft", "energy_above_hull_meV_per_atom": 95, "magnetic_order": "antiferromagnetic"}, "notes_on_the_results": {"notes": ["At Sn the calculation gives a contact hyperfine field of zero.", "By Löwdin's projections, Sn's valence shell holds 1.39 s and 3.03 p electrons, of which the p orbital along the axis of Vzz holds 1.12 electrons, and the two across it 0.95 each on average. These counts move charge from anions to cations, so they compare only between sites with like neighbours, and to about 0.03 electron. In our tests an imbalance of under 0.2 electron followed the gradient poorly. In a few test crystals an s electron was worth about +3.6 mm/s of shift, and a p electron −0.4."]}, "run_times": {"this_property": ["r²SCAN single point with electric field gradients, 2 runs (8 atoms, spin-polarised): 65 s (1,620 k-points) and 2.1 min (3,744 k-points) on 16 vCPUs (AMD EPYC).", "r²SCAN single point (8 atoms, 784 k-points, spin-polarised): 27 s on 16 vCPUs (AMD EPYC).", "Together these used 59 vCPU-minutes."]}}